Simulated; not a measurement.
{"formula": "BaZrS3", "space_group": "Pm-3m", "property": "band gap", "method": {"name": "HSE06, without phonons or spin–orbit coupling, but for the values that name the coupling", "program": "dft", "known_error": "In our tests on 150 semiconductors to which it gave 1 to 4 eV, HSE06 missed the measured gap by 0.3 eV on average, and was up to about 1 eV too narrow in ionic ones."}, "caution": "The crystal's structure or ground state is in some doubt; see the notes after the results.", "structure": {"cell": {"a": 5.013}, "sites": [["Ba", "1a", 0, 0, 0], ["Zr", "1b", 0.5, 0.5, 0.5], ["S", "3c", 0, 0.5, 0.5]], "relaxed_in": "r²SCAN+rVV10", "starting_structure": "a calculated one from the Alexandria database"}, "values": {"band_gap_eV": 1.21, "gap_type": "indirect", "valence_top_at": "R", "conduction_bottom_at": "Γ", "least_direct_gap_eV": 1.65, "least_direct_gap_at": "Γ", "band_gap_with_spin_orbit_eV": 1.17}, "measured": ["Measured on BaZrS3 (distorted perovskite, Pnma): band gap 1.81 eV (ceramic, 300 K, photoluminescence).", "Measured on BaZrS3 (Pnma): band gap 1.88 eV (powder, diffuse reflectance)."], "ground_state": {"method": "r²SCAN+rVV10", "program": "dft", "energy_above_hull_meV_per_atom": 36, "band_gap_eV": 0.77, "magnetic_order": "none"}, "notes_on_the_results": {"notes": ["The gap with spin–orbit coupling is HSE06's, less the 0.04 eV that the coupling takes from the gap in r²SCAN on this structure.", "The remaining notes are on the crystal's structure and ground state.", "The crystal's relaxation began in space group Amm2 with 5 atoms in the primitive cell, and ended within 0.03 Å of the higher symmetry of space group Pm-3m.", "The crystal lies 36 meV per atom above another structure of this formula, one from the Materials Project in space group Pnma."]}, "run_times": {"this_property": ["HSE06 single point with band energies (5 atoms, 108 k-points, bands at 3 k-points): 11 s on 16 vCPUs (AMD EPYC).", "r²SCAN single point, 2 runs (5 atoms): 6 s (96 k-points) and 8 s (288 k-points) on 4 vCPUs (AMD EPYC).", "r²SCAN single point with band energies, 2 runs (5 atoms, 180 k-points): 7 s (bands at 10 k-points) and 14 s (bands at 154 k-points) on 4 vCPUs (AMD EPYC).", "r²SCAN+SOC single point with band energies (5 atoms, 108 k-points, with a search for the band edges over many further k-points): 11 s on 16 vCPUs (AMD EPYC).", "Together these used 8.2 vCPU-minutes.", "Of these, the runs added for a study of the band edges with spin–orbit coupling (methods run: r²SCAN, r²SCAN+SOC) used 5.3 vCPU-minutes.", "A calculation may also rest on runs that weren't added for it."]}}